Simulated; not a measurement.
{"formula": "InAl7N8", "space_group": "Cm", "property": "point defect", "of": {"defect": "In on Al's site", "site": ["Al", "2a", 0.0872, 0, 0.6678]}, "method": {"name": "HSE06 supercell at one k-point, with the atoms relaxed from where r²SCAN left them after a search in PBEsol, and corrected for its size, with r²SCAN's changes of energy in a larger supercell of 128 atoms", "program": "VASP 6.6.1, with our DFT code for the band gap and the permittivities, and pydefect 0.10.1 for the correction", "known_error": "This sort of defect wasn't checked systematically, but donors' levels deeper than 0.1 eV were 0.3 eV from measured ones on average, and anion vacancies' 0.5 eV; those tests had no larger supercell and no relaxation in the hybrid."}, "notes": ["An electron that might trap itself beside it wasn't sought. Only the nearest neighbours are listed, so longer bonds may be left out. An element's sites are numbered in the order in which the structure lists them.", "The remaining notes are on the crystal's structure and ground state.", "The gap in r²SCAN is typically 20 to 30% too narrow, by our tests."], "caution": "Some of these results are doubtful; see the notes after them.", "values": {"host_band_gap_eV": 4.55, "stable_charges": [0], "transition_levels": []}, "structure": {"cell": {"a": 10.17, "b": 6.314, "c": 7.463, "beta": 132.77}, "sites": [["In", "2a", 0, 0, 0], ["Al", "2a", 0.0872, 0, 0.6678], ["Al", "2a", 0.5007, 0, 0.0077], ["Al", "2a", 0.5767, 0, 0.6676], ["Al", "4b", 0.2497, 0.2528, 0.5039], ["Al", "4b", 0.3372, 0.2498, 0.1753], ["N", "2a", 0.2086, 0, 0.0022], ["N", "2a", 0.277, 0, 0.6696], ["N", "2a", 0.6919, 0, 0.0059], ["N", "2a", 0.7505, 0, 0.6437], ["N", "4b", 0.0273, 0.2674, 0.1858], ["N", "4b", 0.4389, 0.2528, 0.5055]], "relaxed_in": "r²SCAN", "starting_structure": "an ordered model of a disordered alloy, made by putting other elements into a structure from the Materials Project or the Crystallography Open Database and relaxing it with the learned potential PET-OMat"}, "ground_state": {"method": "r²SCAN", "program": "our DFT code", "energy_above_hull_meV_per_atom": 46, "magnetic_order": "none"}, "notes_on_the_results": {"notes": ["Charges from +2 to −2 were calculated, in a supercell of 64 atoms whose images lie 9.8 Å apart. There, at one mean-value k-point, away from Γ, VASP relaxed 79 defect structures with PBEsol, and then, with r²SCAN, the best at each charge that the defect held. A relaxation stops, often at its first step in the second functional, once it is predicted to gain under 4 meV more in the first or 8 meV in the second, and that gain is counted. One that runs out of steps may have up to 50 meV left. The size correction (after Kumagai and Oba) uses a static permittivity of 8.2 to 9.5 by axis. Each of three sites of Al had its own search through the charges. The numbers here are for the site Al1, on which the defect costs least in r²SCAN, to within 0.1 eV, in mid-gap. Of the five sites that Al has, only three were calculated.", "VASP then relaxed the perfect cell and four of the defect's structures in HSE06, on the same lattice. The perfect cell's atoms moved by up to 0.01 Å, which gained 0.01 eV, and the defect's structures were given the same moves beforehand. The valence-band top is the perfect cell's highest level, moved by r²SCAN's step from its k-point to the true top. The gap of 4.55 eV is HSE06's by our DFT code on r²SCAN's structure, plus the 0.02 eV by which relaxing widened it at the cell's k-point.", "With r²SCAN, VASP also relaxed the states that are stable or nearly so in a larger supercell, of 128 atoms whose images lie 12.0 Å apart, and corrected them likewise. That changed their energies by 0.00 eV at 0. HSE06 wasn't run in that cell, and its energies at those charges are given the same changes.", "The defect is neutral at every Fermi level, with no level found in the gap. No positive state was found to be stable in the gap. No negative state was found to be stable in the gap.", "Counting from the valence-band top, the study from r²SCAN's energies, in HSE06's gap of 4.53 eV on r²SCAN's structure, has no level in the gap.", "At a charge of 0, it has 4 N at 2.12 Å, where Al had 4 N at 1.89 to 1.92 Å.", "The defect's own relaxation in HSE06 gained 0.01 eV at +2, 0.01 eV at 0, 0.01 eV at −1 and 0.01 eV at −2.", "The levels on the other sites are only for information, and are from r²SCAN's energies in the first supercell, counted from HSE06's valence-band top. On Al5 it costs 0.11 eV more in mid-gap, and has (+1/0) at 0.11 eV. On Al4 it costs 0.39 eV more in mid-gap, and has no level in the gap.", "HSE06 often makes so wide a gap too narrow, by a few tenths of an eV or, in the widest, by over 2 eV, so levels may lie further from one edge or both than is given, and one just inside the true gap may be missed."]}, "run_times": {"this_property": ["Our DFT code, r²SCAN single point (16 atoms, 63 k-points): 10 s on 4 vCPUs (AMD EPYC).", "Our DFT code, HSE06 single point (16 atoms, 32 k-points): 27 s on 16 vCPUs (AMD EPYC).", "Our DFT code, r²SCAN single point with band energies (16 atoms, 108 k-points, bands at 4 k-points): 10 s on 4 vCPUs (AMD EPYC).", "Our DFT code, r²SCAN DFPT Γ-point phonons, permittivity and Born charges with their ground state (16 atoms, 63 k-points, 63-point k-mesh for the density and further k-points of its own for the field's response): 34 s on 16 vCPUs (Intel Xeon).", "pydefect, finite-size charge corrections, 93 runs: 1 to 3 s each on 4 vCPUs, summing to 3.8 min.", "Its runs, timed or not, include those on the perfect crystal, and the semilocal search for the defect's structures."]}}